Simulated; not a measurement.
{"formula": "BaMnSnF6", "space_group": "P3", "property": "magnetic ordering temperature, exchange couplings and magnons", "method": {"name": "r²SCAN+U (U = 1.7 eV on Mn) fit to collinear orders' energies, with a classical Monte Carlo", "program": "The DFT code and UppASD 6.0.2", "known_error": "On oxides and fluorides with a U it was mostly too low, and came within a quarter of the measured ordering temperature for 7 of 9 in our first test but only 1 of 11 in a second, where it gave 0.1 to 2 times the measured one, and it was far too high for a ferromagnetic iodide."}, "notes": ["These values belong to the calculated collinear order, which may well not be the real one, and another order would have others.", "The couplings are from the energies of collinear orders, with the relaxed crystal held. 16 runs were made, in cells of up to 36 atoms. The k-meshes have 18 to 36 points.", "The model leaves out anisotropy, which can hold a collinear order against a small gain.", "The Curie–Weiss temperature is much rougher than an ordering temperature, and can have the wrong sign where couplings compete.", "A coupling's neighbours are the number of such pairs that an atom of its first site has, on average.", "With the same couplings, quantum spins S would have mean-field and Curie–Weiss temperatures (S + 1)/S times as large as these classical ones.", "With a U the couplings and magnons may still be too strong. Classical spins order too low, which can hide that in the temperature.", "The values leave out spin–orbit coupling.", "The remaining notes are on the crystal's structure and ground state.", "In our tests on five chlorides and bromides, the gap in r²SCAN with a U was up to 1.5 eV too narrow. We have tested no fluoride, whose gap may be several eV too narrow.", "r²SCAN+U can choose the wrong magnetic order, or give one to a crystal that really has none."], "caution": "Some of these results are doubtful; see the notes after them.", "values": {"neel_temperature_K": null, "mean_field_temperature_K": null, "curie_weiss_temperature_K": -2.0, "model_keeps_the_order": false, "magnon_bandwidth_meV": null, "mean_spins_with_what_they_induce_μB": {"Mn": 5.0}, "chief_couplings": [{"pair": "Mn–Mn", "distance_Å": 4.4, "neighbours": 2, "spins": "opposed", "J_meV": -0.09}, {"pair": "Mn–Mn", "distance_Å": 6.06, "neighbours": 6, "spins": "67% opposed", "J_meV": -0.06}, {"pair": "Mn–Mn", "distance_Å": 7.49, "neighbours": 6, "spins": "33% opposed", "J_meV": 0.0}, {"pair": "Mn–Mn", "distance_Å": 8.8, "neighbours": 2, "spins": "parallel", "J_meV": 0.0}]}, "structure": {"cell": {"a": 6.056, "c": 4.402}, "sites": [["Ba", "1a", 0, 0, 0], ["Mn", "1b", "1/3", "2/3", 0.3502], ["Sn", "1c", "2/3", "1/3", 0.4294], ["F", "3d", 0.0827, 0.7726, 0.5275], ["F", "3d", 0.4547, 0.0252, 0.0979]], "relaxed_in": "r²SCAN+U (U = 1.7 eV on Mn)", "starting_structure": "a calculated one from the Alexandria database"}, "ground_state": {"method": "r²SCAN+U", "program": "dft", "energy_above_hull_meV_per_atom": 53, "magnetic_order": "antiferromagnetic", "kind_of_order_is_decided_in_this_method": false}, "notes_on_the_results": {"notes": ["They are fitted to E = −Σ J e·e over pairs of unit vectors, so a positive J favours parallel spins. There are 5 couplings, out to 8.8 Å, which take in those of longer bonds. Of the couplings, 1 is too small to tell from none, and taken as none. The fit misses the energies by 0.00 meV per spin, where those energies span 0.42 meV per spin.", "All of one atom's couplings add up to: Mn +0.31 meV. In such a sum each counts as positive where it favours this order. In the model, parallel spins lie 0.42 meV per spin above this order, with the structure held.", "Cooled in UppASD, the model ends in a spiral or canted state, 0.03 meV per spin below this order. That gain is 16.7% of the cooled state's energy. In that state the Mn–Mn pairs at 6.06 Å that are parallel in this order have a mean cosine of −0.50, and the Mn–Mn pairs at 6.06 Å that are opposed in this order have a mean cosine of −0.50.", "In a classical Monte Carlo (UppASD) the cooled state orders at 0.84 K, against 1.4 K in mean field. Since that state isn't the collinear order that was calculated, neither of its temperatures is given as a value.", "The remaining notes are on the crystal's structure and ground state.", "The magnetic order is undecided, since the lowest states are too close to rank with confidence.", "The gap depends on the order: in r²SCAN+U and on the same k-points, another state, with a net moment of 5.0 μB per formula unit, has a gap that is 0.05 eV narrower."]}, "run_times": {"this_property": ["r²SCAN+U single point, 14 runs (spin-polarised): from 11 s (18 atoms, 36 k-points) to 42 s (36 atoms, 24 k-points) on 16 vCPUs (AMD EPYC), summing to 5.1 min.", "r²SCAN+U single point, 2 runs (18 atoms, 36 k-points, spin-polarised): 17 to 24 s each on 4 vCPUs (AMD EPYC).", "UppASD, classical Heisenberg Monte Carlo temperature scan with the model's ground state (2 spins and 16 couplings per cell, supercells of some thousands of spins): 34 s on 16 vCPUs (AMD EPYC).", "Together these used 93 vCPU-minutes."]}}